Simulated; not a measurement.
{"formula": "Sr3Ce2UP6", "space_group": "C2/m", "property": "altermagnetism and spin splitting", "method": {"name": "r²SCAN+rVV10", "program": "dft", "known_error": "Its classing of a given order agreed with a second analysis for all 137 antiferromagnets in our tests, so it is as sure as the calculated order and structure."}, "notes": ["The values leave out spin–orbit coupling.", "The remaining notes are on the crystal's structure and ground state.", "r²SCAN leaves the 4f electron of trivalent Ce at the Fermi level, which can make an insulator a metal. A partly filled 4f shell has several states in r²SCAN, and a calculation can end in one that is up to 0.1 eV per atom above the lowest.", "A partly filled 5f shell has several states in r²SCAN, and a calculation can end in one that is up to 0.1 eV per atom above the lowest, with another gap and another ranking of the magnetic orders. In our tests, r²SCAN's volumes for metals with moments on uranium ran from 4% too small to 7% too large.", "The moments on uranium are the spins alone, without the orbital moment, which opposes the spin and is usually as large or larger. The real moments on uranium, and their order, may be quite different, and in many such metals they vanish.", "r²SCAN+rVV10 can give a metal moments that are too large, or that the real one lacks, and can choose the wrong order."], "values": {"is_altermagnet": false, "largest_spin_moment_within_a_sphere_μB": 1.47}, "structure": {"cell": {"a": 7.269, "b": 12.589, "c": 7.336, "beta": 109.32}, "sites": [["Sr", "2a", 0, 0, 0], ["Sr", "4g", 0, 0.3313, 0], ["Ce", "4h", 0, 0.1663, 0.5], ["U", "2d", 0, 0.5, 0.5], ["P", "4i", 0.2532, 0, 0.7174], ["P", "8j", 0.2327, 0.3399, 0.7184]], "relaxed_in": "r²SCAN+rVV10", "starting_structure": "a calculated one from the Alexandria database"}, "ground_state": {"method": "r²SCAN+rVV10", "program": "dft", "energy_above_hull_meV_per_atom": 0, "magnetic_order": "antiferromagnetic"}, "notes_on_the_results": {"notes": ["In the calculated order, U spins are parallel out to 7.27 Å, and opposed in all of the U–U pairs at 7.34 Å and in all at 8.45 Å. In the calculated order, Ce spins are parallel out to 7.27 Å, and opposed in all of the Ce–Ce pairs at 7.34 Å and in none at 8.39 Å. The real crystal's pattern can be another.", "It isn't an altermagnet, since a translation takes one spin's atoms to the other's, which makes the two spins' bands the same at every k-point. None of the orders that were searched is one.", "The remaining notes are on the crystal's structure and ground state.", "The ground state's Fermi level lies less than 0.1 eV above a gap of about 0.6 eV, with 2 electrons between them for every 24 atoms, and less than 0.1 eV below a gap of about 0.3 eV, with 2 holes between them for every 24 atoms. DFT can miss strong correlation in the 5f bands of uranium, so the real states at the Fermi level may be quite different."]}}